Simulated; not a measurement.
{"formula": "V2InC", "space_group": "P6_3/mmc", "property": "plasma frequency and Fermi velocity", "method": {"name": "r²SCAN", "program": "The DFT code and BoltzTraP2 26.3.1", "known_error": "In our tests on 28 metals, its plasma frequencies missed the measured ones by 13% in the median and were mostly too high, most of all in the magnets Fe and FeSn, at 1.7 and 2.6 times the measured."}, "notes": ["BoltzTraP2 interpolated the bands from 364 irreducible k-points. The sums over the Fermi surface are at 300 K, without spin–orbit coupling. The plasma frequency is Drude's, unscreened. All electrons are taken to have one mean free path λ, which isn't calculated. Correlations that make electrons heavier are left out."], "structure": {"cell": {"a": 3.007, "c": 13.527}, "sites": [["V", "4f", "1/3", "2/3", 0.5776], ["In", "2c", "1/3", "2/3", 0.25], ["C", "2a", 0, 0, 0]], "relaxed_in": "r²SCAN", "starting_structure": "a calculated one from the Materials Project"}, "values": {"plasma_frequency_eV": 3.63, "rms_fermi_velocity_1e5_m_per_s": 3.37, "resistivity_times_mean_free_path_1e-16_ohm_m2": 13.4, "lowest_plasma_frequency_eV": 2.96, "highest_plasma_frequency_eV": 3.92, "resistivity_times_mean_free_path_along_best_axis_1e-16_ohm_m2": 11.9, "resistivity_times_mean_free_path_along_worst_axis_1e-16_ohm_m2": 18.1}, "ground_state": {"method": "r²SCAN", "program": "dft", "energy_above_hull_meV_per_atom": 0, "magnetic_order": "none"}, "notes_on_the_results": {"notes": ["The plasma frequency is 3.92 eV in the ab plane and 2.96 along c, with a root mean square of 3.63. On their own k-mesh, these sums have 0.59 states per eV and atom at the Fermi level.", "The resistivity times λ is 11.9 × 10⁻¹⁶ Ω m² in the ab plane and 18.1 along c, with a harmonic mean of 13.4."]}, "run_times": {"this_property": ["r²SCAN single point with band energies, 2 runs (8 atoms, 507 k-points): 10 s (bands at 81 k-points) and 12 s (bands at 156 k-points) on 4 vCPUs (AMD EPYC).", "r²SCAN single point with band energies, 3 runs (8 atoms, 507 k-points): from 6 s (bands at 364 k-points) to 10 s (bands at 320 k-points) on 16 vCPUs (AMD EPYC), summing to 25 s.", "BoltzTraP2, band interpolation and Boltzmann transport, 3 runs (8 atoms, 8 bands): from 4 s (81 irreducible k-points) to 4 s (364 irreducible k-points) on 4 vCPUs (AMD EPYC), summing to 12 s.", "Together these used 8.9 vCPU-minutes."]}}